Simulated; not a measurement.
{"formula": "CaYRh2Ga", "space_group": "Imm2", "property": "optical response and colour of a metal", "method": {"name": "r²SCAN", "program": "dft", "known_error": "In our tests on 21 metals, its reflectance near 633 nm missed the measured one by 4 percentage points in the median, but by 19 to 28 in copper, TiN and AuAl₂, and in an earlier test by 38 in VN."}, "notes": ["The spectrum is that of independent particles, without local fields or spin–orbit coupling. The free electrons' damping isn't calculated, but taken as 0.1 eV. The transitions between bands are smeared by 0.1 eV, and their lifetimes, which would smooth peaks and dips, are left out.", "A reflectance is a flat surface's at normal incidence, and the colour is that of its mirror reflection in daylight. They and ε are means over polarisations. The film is free-standing and has that mean ε, and the sunlight is AM1.5G. The sphere is far smaller than the wavelength, and a value for a range is a mean over photon energy. The dip is the lowest clear local minimum from 390 to 750 nm, and its place is only rough.", "The lowest plasmon is taken as the first energy at which ε₁ rises through zero with an ε₂ under 2, or under 5 if that zero is sharp. The strongest peak of energy loss can lie far higher. Over 8 eV ε₁ often grazes zero, so the plasmon can be many eV wide, and another zero could have counted. Its energy hasn't been tested against measurement."], "values": {"unscreened_plasma_energy_of_free_electrons_eV": 4.12, "least_unscreened_plasma_energy_over_polarisations_eV": 3.44, "polarisation_of_plasmon_and_onset": "along a", "lowest_plasmon_eV": 11.95, "interband_onset_eV": null, "reflectance_percent": {"450 nm": 46, "550 nm": 45, "633 nm": 51, "650 nm": 51}, "permittivity_at_633_nm": {"ε1": 0.46, "ε2": 13}, "dip_in_reflectance": {"wavelength_nm": 530, "reflectance_percent": 45}, "interband_ε2": {"0.5 eV": 62, "0.75 eV": 45, "1 eV": 27, "1.25 eV": 19, "1.5 eV": 16, "2 eV": 13, "3 eV": 14, "5 eV": 4.6}, "colour_CIELAB": {"L*": 74, "a*": 3, "b*": 1, "C*": 3}, "sunlight_absorbed_by_an_opaque_piece_percent": 45, "daylight_through_a_10_nm_film_percent": 33, "width_of_hyperbolic_range_eV": 0.0, "absorption_of_a_small_sphere_in_water_um2_per_um3": {"400 to 700 nm": 17, "700 to 1350 nm": 6.4}, "mean_interband_ε2_from_800_to_2500_nm": 32}, "structure": {"cell": {"a": 4.026, "b": 5.831, "c": 8.553}, "sites": [["Ca", "2a", 0, 0, 0], ["Y", "2a", 0, 0, 0.3978], ["Rh", "4d", 0, 0.2568, 0.7052], ["Ga", "2b", 0, 0.5, 0.2007]], "relaxed_in": "r²SCAN", "starting_structure": "a calculated one from the Open Quantum Materials Database"}, "ground_state": {"method": "r²SCAN", "program": "dft", "energy_above_hull_meV_per_atom": 16, "magnetic_order": "none"}, "notes_on_the_results": {"notes": ["The free electrons' plasma energy is 4.12 eV (5.2 along a, 3.5 along b and 3.4 along c). The plasmon is given for light polarised along a, where the crystal conducts best. With the transitions between bands, the lowest plasmon lies at 11.95 eV, where that polarisation's ε₁ rises through zero and ε₂, with the free electrons' part, is 1.0.", "Up to 8 eV, the mean ε₂ of the transitions between bands has a local peak of 63 at 0.5 eV. For light polarised along a, the ε₂ of the transitions between bands is already over 1 at 0.3 eV, the lowest energy that is looked at, so no onset is given. A clear window, in which it stays under 1 just above the plasmon, is looked for only where the plasmon lies under 5 eV.", "At 633 nm, by axis, ε is −8.4 + 11i along a, 3.2 + 16i along b and 6.6 + 13i along c. Depending on the polarisation, it reflects 64% along a, 47% along b and 41% along c, a contrast of 22 points by the unrounded values.", "The absorption of a small sphere of it in water has no strong, clear peak between 0.5 and 5 eV, but rises to 97 μm² per μm³ by 5 eV. The sphere's plasmon needs ε₁ near −3.5 and a small ε₂.", "From 0.96 eV to 3.52 eV, ε₁ is negative for one polarisation and positive for another, and that is the widest of several such stretches. But to count as hyperbolic it has to be larger in size than ε₂ in both, and no such range is 0.05 eV wide. Within that stretch it comes nearest at 1.84 eV, where ε is −10 + 12i along a, 3.6 + 17i along b and 6.7 + 12i along c."]}, "run_times": {"this_property": ["r²SCAN single point with independent-particle optics (5 atoms, 576 k-points, 288-point k-mesh for the optics, 85 bands, k·p interpolation between the k-points): 65 s on 4 vCPUs (AMD EPYC)."]}}